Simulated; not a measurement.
{"formula": "InGa2AlO6", "space_group": "C2/c", "property": "electric field gradients and quadrupole couplings", "method": {"name": "r²SCAN", "program": "dft", "known_error": "In our tests on 74 crystals, 83 quadrupole couplings of various elements lay typically 10% from the measured ones, and within 25% four times in five, though small ones can be far off."}, "notes": ["The gradients are for atoms at rest. Vzz is the tensor's principal value of largest size. A coupling is the size of eQVzz/h, for the isotope's tabulated quadrupole moment Q (Stone, IAEA, INDC(NDS)-0833, 2021). A site's number counts its element's sites in the structure's order.", "Spin–orbit coupling is left out, which can move the gradients at and beside In. In our tests it moved some heavy elements' by next to nothing, and Bi's in Bi₂Se₃ by over half.", "The remaining notes are on the crystal's structure and ground state.", "The gap in r²SCAN is typically 20 to 30% too narrow, by our tests."], "values": {"sites": {"In": {"Vzz_1e21_V_per_m2": 7.81, "asymmetry": 0.67, "isotope": "115In", "quadrupole_coupling_size_MHz": 146, "highest_NQR_line_MHz": 23.4}, "Ga": {"Vzz_1e21_V_per_m2": -4.7, "asymmetry": 0.31, "isotope": "69Ga", "quadrupole_coupling_size_MHz": 19.4, "highest_NQR_line_MHz": 9.86}, "Al": {"Vzz_1e21_V_per_m2": -2.44, "asymmetry": 0.33, "Vzz_axis": "towards a neighbouring O", "isotope": "27Al", "quadrupole_coupling_size_MHz": 8.64, "highest_NQR_line_MHz": 2.54}, "O1": {"Vzz_1e21_V_per_m2": -8.25, "asymmetry": 0.72, "isotope": "17O", "quadrupole_coupling_size_MHz": 5.11, "highest_NQR_line_MHz": 1.41}, "O2": {"Vzz_1e21_V_per_m2": 4.09, "asymmetry": 0.45, "isotope": "17O", "quadrupole_coupling_size_MHz": 2.53, "highest_NQR_line_MHz": 0.731}, "O3": {"Vzz_1e21_V_per_m2": -9.27, "asymmetry": 0.37, "isotope": "17O", "quadrupole_coupling_size_MHz": 5.74, "highest_NQR_line_MHz": 1.68}}}, "structure": {"cell": {"a": 9.428, "b": 8.991, "c": 5.25, "beta": 98.16}, "sites": [["In", "4e", 0, 0.0942, 0.25], ["Ga", "8f", 0.1839, 0.4078, 0.2956], ["Al", "4e", 0, 0.7224, 0.25], ["O", "8f", 0.1054, 0.2638, 0.0769], ["O", "8f", 0.1162, 0.102, 0.6391], ["O", "8f", 0.1315, 0.4135, 0.6269]], "relaxed_in": "r²SCAN", "starting_structure": "a calculated one from the Alexandria database"}, "ground_state": {"method": "r²SCAN", "program": "dft", "energy_above_hull_meV_per_atom": 38, "magnetic_order": "none"}, "notes_on_the_results": {"notes": ["By Löwdin's projections, Al's p orbital along the axis of Vzz holds 0.42 electrons, and the two across it 0.40 each on average. These counts move charge from anions to cations, so they compare only between sites with like neighbours, and to about 0.03 electron. In our tests an imbalance of under 0.2 electron followed the gradient poorly."]}, "run_times": {"this_property": ["r²SCAN single point with electric field gradients (20 atoms, 196 k-points): 8 s on 16 vCPUs (AMD EPYC).", "r²SCAN single point (20 atoms, 196 k-points): 17 s on 16 vCPUs (Intel Xeon).", "Together these used 6.7 vCPU-minutes."]}}